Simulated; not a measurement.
{"formula": "FrLiI2", "space_group": "P4/nmm", "property": "refractive index and optical absorption", "method": {"name": "r²SCAN+rVV10 by independent particles, moved to HSE06's gap, without excitons, local fields, phonons or spin–orbit coupling", "program": "dft", "known_error": "In our tests on 54 crystals with direct gaps over 1.2 eV, it missed the refractive index measured below the gap by 3% on average, while Abbe numbers were about a quarter too high, and absorption near the edge was often only half the measured."}, "notes": ["If p, d or f levels of I form a band edge, spin–orbit coupling mixes them, which can shrink the spread between polarisations.", "The onsets rest on HSE06's gap, which is too narrow in such halides, and leave out excitons, which lower a real edge and so take back part of that error. In our tests on five, that gap lay from 1.5 eV under the measured edge of absorption to 0.3 above it.", "The remaining notes are on the crystal's structure and ground state.", "Nearly all the compounds of Fr from which the hull is built are copies of like elements' compounds, so a missing competing phase is likelier than usual.", "The gap of a halide in r²SCAN+rVV10 is typically 25 to 35% too narrow, by our tests."], "caution": "Some of these results are doubtful; see the notes after them.", "structure": {"origin_choice": 2, "cell": {"a": 5.6, "c": 10.589}, "sites": [["Fr", "2c", 0.25, 0.25, 0.2933], ["Li", "2c", 0.25, 0.25, 0.9135], ["I", "2a", 0.75, 0.25, 0], ["I", "2c", 0.25, 0.25, 0.6581]], "relaxed_in": "r²SCAN+rVV10", "starting_structure": "a guess, made by putting other elements into another crystal's structure, with its cell estimated from like compounds, by learned potentials and a fit to DFT's volumes"}, "values": {"refractive_index_at_long_wavelengths": 1.84, "electronic_permittivity": 3.38, "refractive_index_at_589_nm": 1.88, "refractive_index_at_589_nm_by_polarisation": {"across c": 1.89, "along c": 1.87}, "birefringence_at_long_wavelengths": 0.016, "birefringence_at_589_nm": 0.019, "abbe_number": 27, "onset_of_direct_absorption_at_1_per_μm_eV": 4.82, "onset_above_band_gap_eV": 0.41, "onset_of_direct_absorption_at_10_per_μm_eV": 5.54, "direct_absorption_at_589_nm_per_μm": 0, "efficiency_of_an_ideal_solar_cell_0.5_μm_thick_by_direct_absorption_percent": 0.0}, "ground_state": {"method": "r²SCAN+rVV10", "program": "dft", "energy_above_hull_meV_per_atom": 7, "magnetic_order": "none"}, "notes_on_the_results": {"notes": ["Every transition is moved up by 0.42 eV, which makes the least direct gap 4.77 eV, as in HSE06. The band gap in HSE06 is 4.40 eV, and without phonons nothing is absorbed between the two.", "The transition across r²SCAN+rVV10's least direct gap, at Γ, is allowed: its Kane energy 2|p|²/m is 4.99 eV, as a mean over polarisations (7.5 across c and 0.00 along c). That is summed over the 2 transitions within about 0.03 eV of the lowest.", "Some polarisation reaches 1 per μm at 4.80 eV, and at 5.00 eV all of them do, a spread of 0.20 eV. By axis, it is first reached at 4.80 eV across c and 5.00 eV along c.", "Up to 12 eV, the mean ε₂, smoothed by 0.1 eV, has a peak of 7.0 at 7.2 eV.", "Spin–orbit coupling, which is left out, narrows the least direct gap by 0.39 eV, and may move the onsets by as much."]}, "run_times": {"this_property": ["HSE06 single point with band energies (8 atoms, 18 k-points, bands at 2 k-points): 18 s on 16 vCPUs (Intel Xeon).", "r²SCAN+rVV10 single point with independent-particle optics, 2 runs (8 atoms, 75 k-points): 27 s (1 k-point for the optics, 26 empty bands) and 3.4 min (56 empty bands, k·p interpolation between the k-points) on 4 vCPUs (Intel Xeon).", "Together these used 20 vCPU-minutes."]}}